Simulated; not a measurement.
{"formula": "Y3AgAl3Ge2", "space_group": "P-62m", "property": "relaxed structure and formation energy", "method": {"name": "r²SCAN", "program": "dft", "known_error": "On alloys and other crystals with few anions or none in our tests, it missed measured formation enthalpies by 0.05 eV per atom and volumes by 1.5% on average. Its competing phases and elements may have used any of our builds. Put on one zero, their energies agreed within 0.13 meV per atom in nine of ten, but about one magnetic run in fifty ended in another state."}, "notes": ["A learned potential took the relaxation's first steps, and DFT finished it. No distortion of lower symmetry was looked for, except any that an order of spins or orbitals brings, so the crystal may be unstable against one.", "The hull is built from a list of measured and predicted phases of these elements, in the same method. Most of those were relaxed by a learned potential and then loosely by DFT, which in a few left the potential's cell as it was.", "In our tests the cohesive energies of 22 transition metals missed by 0.4 eV per atom on average, and a compound carries its elements' errors in proportion.", "The states at the Fermi level are averaged over about 0.1 eV.", "The formation energy is relative to hcp Y (ferromagnetic in r²SCAN, unlike the real metal; the moments lower that metal by about 40 meV per Y atom), fcc Ag, fcc Al and diamond Ge.", "Our list of phases has no other structure of this formula, so none was compared."], "values": {"formation_energy_eV_per_atom": -0.68, "energy_above_hull_meV_per_atom": 0, "cohesive_energy_eV_per_atom": 4.43, "band_gap_eV": 0.0, "states_at_fermi_level_per_eV_per_atom": 0.39, "unenhanced_sommerfeld_coefficient_mJ_per_K2_per_mol_of_atoms": 0.92, "density_g_per_cm3": 5.44, "volume_Å3_per_atom": 20.37, "magnetic_order": "none", "dimensions_of_bonding": 3, "is_polar": false, "nearest_neighbours_Å": {"Ag–Al": 2.71, "Al–Ge": 2.75, "Y–Ag": 2.92}, "neighbours": {"Y": "1 Ag at 2.92 Å, 4 Ge at 3.01 Å, 6 Al (2 at 3.25 and 4 at 3.31 Å) and 4 Y at 3.67 Å", "Ag": "6 Al at 2.71 Å and 3 Y at 2.92 Å", "Al": "2 Ag at 2.71 Å, 2 Ge at 2.75 Å, 2 Al at 2.90 Å and 6 Y (2 at 3.25 and 4 at 3.31 Å)", "Ge": "3 Al at 2.75 Å and 6 Y at 3.01 Å"}, "lowest_mixture_of_other_formulas": [{"formula": "Y3Ag2Al7", "space_group": "R-3m", "share_of_atoms": 0.444, "formation_energy_eV_per_atom": -0.5, "structure_is_by_analogy": true}, {"formula": "YGe", "space_group": "Cmcm", "share_of_atoms": 0.222, "formation_energy_eV_per_atom": -0.977, "structure_is_from": "the Materials Project"}, {"formula": "YAlGe", "space_group": "Cmcm", "share_of_atoms": 0.222, "formation_energy_eV_per_atom": -0.724, "structure_is_from": "the Materials Project"}, {"formula": "YAgGe", "space_group": "P-62m", "share_of_atoms": 0.111, "formation_energy_eV_per_atom": -0.72, "structure_is_from": "the Materials Project"}], "energy_above_that_mixture_meV_per_atom": 0}, "structure": {"cell": {"a": 7.042, "c": 4.27}, "sites": [["Y", "3f", 0.4142, 0, 0], ["Ag", "1a", 0, 0, 0], ["Al", "3g", 0.7623, 0, 0.5], ["Ge", "2d", "1/3", "2/3", 0.5]], "relaxed_in": "r²SCAN", "before_relaxation": {"source": "a calculated one from the Open Quantum Materials Database", "space_group": "P-62m", "cell": {"a": 7.069, "c": 4.294}, "sites": [["Y", "3f", 0.4146, 0, 0], ["Ag", "1a", 0, 0, 0], ["Al", "3g", 0.761, 0, 0.5], ["Ge", "2d", "1/3", "2/3", 0.5]]}}, "notes_on_the_results": {"notes": ["The relaxed crystal is itself among the listed phases, one from OQMD.", "No lower state came from starting with parallel or opposed spins."]}, "run_times": {"relaxation_and_ground_state": ["The learned potential PET-MAD, first guess at the structure, which DFT may not use (9 atoms): 12 s on 4 vCPUs (AMD EPYC).", "r²SCAN single point, 9 runs: from 8 s (9 atoms, 288 k-points, light settings) to 26 s (18 atoms, 100 k-points, spin-polarised, light settings) on 4 vCPUs (AMD EPYC), summing to 2.5 min.", "r²SCAN single point, 3 runs (18 atoms, 144 k-points, spin-polarised, light settings): 20 to 23 s each on 16 vCPUs (AMD EPYC), summing to 64 s.", "r²SCAN relaxation (9 atoms, 243 k-points, 5 steps): 17 s on 4 vCPUs (AMD EPYC).", "r²SCAN single point with band energies (9 atoms, 324 k-points, bands at 130 k-points): 9 s on 16 vCPUs (AMD EPYC).", "Together these used 31 vCPU-minutes."]}}